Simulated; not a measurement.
{"what": "Modifying a surface, as before an etch: added F, on bare Si(111), with adatoms and rest atoms (2×2)", "coverage": "4 F atoms in the cell, which is 2.6 per nm², or 1/3 for each (1×1) cell of the unreconstructed face", "series": "The coverage changes, through 2, 4, 6, 8, 12, 16, 18, 24 and 30 in the cell.", "method": "Plane-wave PAW DFT in our DFT code, with a smooth cutoff centred on 570 eV, a Γ-centred 3×3 mesh, a dipole correction, and Gaussian smearing of 0.02 eV, extrapolated to zero. Slabs and gases were relaxed in r²SCAN+rVV10. RPBE, rev-vdW-DF2 and HSE06 are single points on the r²SCAN+rVV10 structures and lattice, and of those only rev-vdW-DF2 has dispersion. The cell keeps the untreated lattice, so a modified layer can be strained. Energies have no zero-point, thermal or spin–orbit terms, and none is a barrier. Each slab's energy had a search for lower electronic states, spin-polarised ones included (a lighter one in HSE06). Each gas is the lowest of a few shapes, in each functional's own lowest spin, which needn't be the measured ground state.", "starting_surface": "H₁₂Si₇₅, over 153.5 Å². The slab was cut from the bulk crystal, with 3 bilayers, adatoms on T4 sites and an H-capped back. The lowest bilayer and its H are held. The (2×2) pattern is a model of the real face's larger 7×7 reconstruction.", "search": "Basin hopping with short anneals, on the learned potentials PET-MAD-XS and PET-MAD-S (1.6), which have no spin, tried 4,028 structures, with the added atoms on the surface, in its bonds and beneath it. The lowest structures at a neighbouring coverage (after a further search) and with other added elements were also tried here, first on a learned potential. The structure shown was missed by this coverage's own search, and made from the lowest with another element in the added one's place. The surface's own atoms could move, but none was added or lost. A structure didn't count if a molecule had come off, if two like added atoms had bonded, if one lay among the held atoms, or if it stood over 6 Å above the starting top. DFT calculated 17 of them and relaxed 9, with PET-MAD-S choosing the optimiser's steps. DFT ranked them without spin, apart from the few that had a search for lower states, and then tried 3 of the others again with spin. The lowest in this cell needn't be the real surface's form, nor one that it can reach.", "known_errors": "This kind's check against measurements passed for structures, and missed for energies and levels. In r²SCAN+rVV10, 25 bond lengths of adatoms on metals, Si and Ge were off by a mean 1.3% (0.03 Å), and the commonest site was right in all 30 layers, though for I on Ni(100) the lowest structure was a rebuilt one, and not the measured overlayer. It overbound H, O, Cl and I on metals by a mean 12% of the bond to the free atom (0.41 eV in 14 cases, against a mark of 8%), and by 28% in the four with a halogen. On those 14, rev-vdW-DF2 erred by 12% and RPBE by 5%. They take the lowest calculated coverage, which can be below the measured one. In r²SCAN+rVV10, eight changes of a work function, ionisation energy or electron affinity were off by a mean 38% (0.51 eV, against a mark of 25%), and 11 of 12 measured signs were right. The largest error was 87% (2.6 eV), for O on diamond, where the search found a rebuilt layer that the real surface needn't have. No binding energy was checked on a semiconductor. Against nine measured enthalpies of reactions among main-group gases, the bare electronic energies were off by a mean 2% (0.16 eV) in r²SCAN+rVV10, 8% in RPBE, 5% in rev-vdW-DF2 and 2% in HSE06. Against four of tungsten's fluorides, which also lack spin–orbit coupling, r²SCAN+rVV10 overbound by a mean 7% (0.9 eV). Removal energies haven't been checked against measurements, and aren't etch rates. They can jump by several eV between coverages, with how well the hole heals. Of about 1,600 whose remaining atoms another calculation also reached, a fifth were over 10% lower with the rest in its lowest known form. RPBE's removal energies can be far below the others'. In one test each on Si, TiN and HfO₂, relaxing the slabs in RPBE at its own volume raised them by 1, 5 and 19% (up to 0.65 eV), which closed under a fifth of that difference. A second search, twice as hard and from another seed, ended over 0.05 eV a cell above or below the first in 3 of 78 plain overlayers, and in 33 of 76 rebuilt layers. Those 33 differed by a median 3% of the mean reaction energy (0.04 eV), and four by over 10%. On the same structures and one k-point, VASP differed from our DFT code by a mean 0.7% in both 173 reaction energies (0.01 eV) and 100 removal energies (0.03 eV). Lower structures can still have been missed. A rebuilt layer's shift of levels depends on the structure that its search ended in, which all the methods share. In 76 such layers a second search moved it by a mean 22% (0.24 eV) in r²SCAN+rVV10, and by up to 2 eV, with a change of sign. It moved 78 plain overlayers' shifts by a mean 4%, and seven of those by 0.05 to 0.5 eV.", "lowest_structure_in_r²SCAN+rVV10": "Back bonds broken in the cell: 6. Added atoms that lie beneath a neighbour: 0. Atoms other than H, N, O, S and halogens that lie over 1.2 Å from the starting places that they best match: 2 Si (up to 3.8 Å). New bonds among the surface's own atoms: 5 Si–Si.", "reaction_energies_eV (negative is downhill)": [{"reaction": "1/2 F₂(g) → F(surface)", "mean_from_the_starting_surface": {"r²SCAN+rVV10": -4.94, "RPBE": -4.46, "rev-vdW-DF2": -4.63, "HSE06": -4.91}, "methods_on_its_sign": "they agree", "mean_from_2_to_4_in_the_cell": {"r²SCAN+rVV10": -4.94, "RPBE": -4.5, "rev-vdW-DF2": -4.66, "HSE06": -4.94}}, {"reaction": "F(g) → F(surface)", "mean_from_the_starting_surface": {"r²SCAN+rVV10": -5.8, "RPBE": -5.44, "rev-vdW-DF2": -5.81, "HSE06": -5.68}, "methods_on_its_sign": "they agree"}, {"reaction": "HF(g) → F(surface) + 1/2 H₂(g)", "mean_from_the_starting_surface": {"r²SCAN+rVV10": -2.12, "RPBE": -1.76, "rev-vdW-DF2": -1.92, "HSE06": -2.0}, "methods_on_its_sign": "they agree"}], "taking_off_an_atom": {"about": "The energy to take one atom of the surface into the gas, alone or with ligands from within 5 Å. PET-MAD-S ranked up to 12 unlike atoms that have enough within that reach, mostly with only their own and the nearest others, and DFT relaxed what the easiest of those left behind. That had no further search, so each value is an upper bound on its reaction's energy in this cell. A lone atom was taken from a modified site. Bonds and moves are net changes, since a like atom can drop into the hole. Only these products were tried.", "from_this_surface": [{"leaves_as": "SiF(g)", "its_unpaired_electrons_in_r²SCAN+rVV10": 1, "energy_eV": {"r²SCAN+rVV10": 4.71, "RPBE": 4.3, "rev-vdW-DF2": 4.59, "HSE06": 4.61}, "methods_on_the_sign": "they agree", "bonds_cut": {"Si–Si": 3}, "its_ligands": "It had 1 of its 1 ligand already.", "atoms_tried": 10, "largest_move_of_the_rest_Å": 0.48}, {"leaves_as": "SiF₂(g)", "its_unpaired_electrons_in_r²SCAN+rVV10": 0, "energy_eV": {"r²SCAN+rVV10": 3.86, "RPBE": 3.31, "rev-vdW-DF2": 3.57, "HSE06": 3.81}, "methods_on_the_sign": "they agree", "bonds_cut": {"Si–Si": 3, "Si–F": 1}, "its_ligands": "It had 1 of its 2 ligands, and took 1 from other atoms.", "atoms_tried": 6, "largest_move_of_the_rest_Å": 0.48}], "from_the_starting_surface": [{"leaves_as": "Si(g)", "its_unpaired_electrons_in_r²SCAN+rVV10": 2, "energy_eV": {"r²SCAN+rVV10": 5.23, "RPBE": 4.85, "rev-vdW-DF2": 5.2, "HSE06": 5.11}, "methods_on_the_sign": "they agree", "bonds_cut": {"Si–Si": 4}, "atoms_tried": 5, "largest_move_of_the_rest_Å": 0.53}]}, "the_modified_layer": {"about": "All in r²SCAN+rVV10, as means over each group. For the surface's own atoms, two numbers are the values before and after the modification. Bonds are judged by distance. A back bond joins two of the starting surface's atoms, other than H and terminal groups, and counts as broken once it's 25% longer or another atom has gone into it. ICOHP (more negative for a stronger covalent bond, and not a bond energy) and the bond order ICOBI come from our DFT code's own, still provisional projection, and compare only between bonds of the same elements. Bader's charges are left out where their basins are in doubt. Löwdin's depend on the projection, and show only trends.", "added_atoms": [{"atoms": "4 F, bonded to 1 Si", "height_over_those_Å": 1.61, "Bader_charge_e": -0.88, "Löwdin_charge_e": -0.47, "F–Si": {"length_Å": 1.609, "ICOHP_eV": -7.94, "ICOBI": 0.65}}], "lowest_and_highest_added_atom_over_the_starting_top_Å": [0.48, 1.82], "mean_distance_to_the_nearest_like_added_atom_Å": {"F": 4.0}, "the_surface's_atoms": [{"atoms": "4 Si, bonded to 1 F of the added atoms", "rise_Å": 0.02, "Bader_charge_e": [0.05, 0.88], "change_of_Löwdin_charge_e": 0.69, "back_bonds_an_atom": {"before": 3.8, "kept": 2.5, "broken": 1.2, "new": {"Si": 0.5}}, "kept_back_bonds": {"to": "Si", "length_Å": [2.392, 2.378], "ICOHP_eV": [-5.09, -5.48], "ICOBI": [0.899, 0.892]}}], "broken_back_bonds_in_the_cell": 6, "the_cell's_net_and_summed_absolute_moments_μB": {"after": [0.0, 1.7]}}, "levels_eV": {"about": "The edges are the highest filled and lowest empty levels on the mesh, from the vacuum over the top face. The whole slab's are often states of its untreated back, so the upper half's take only levels with a third or more of their weight above about the starting slab's middle, and can jump by 1 eV or more as a level crosses that share. They are a thin slab's, which may be surface states, and aren't the bulk's ionisation energy or electron affinity.", "edges": {"r²SCAN+rVV10": {"before": {"whole_slab": [-5.07, -4.35], "upper_half": [-5.07, -4.35]}, "after": {"whole_slab": [-5.16, -4.55], "upper_half": [-5.16, -4.55]}}, "HSE06": {"before": {"whole_slab": [-5.21, -4.15], "upper_half": [-5.21, -4.15]}, "after": {"whole_slab": [-5.34, -4.43], "upper_half": [-5.34, -4.43]}}}, "rise_of_the_vacuum_level_over_the_held_atoms'_potential": {"r²SCAN+rVV10": 0.4, "RPBE": 0.41, "rev-vdW-DF2": 0.42, "HSE06": 0.48}}, "other_structures": {"others_that_r²SCAN+rVV10_relaxed_to_within_0.01_to_0.2_eV_a_cell": 0, "some_with_other_sites_or_bonds (which needn't be the next lowest)": [{"r²SCAN+rVV10_energy_above_this_one_eV_a_cell": 0.43, "added_atoms": "4 F bonded to 1 Si. Broken bonds of the surface's own: 0."}, {"r²SCAN+rVV10_energy_above_this_one_eV_a_cell": 0.49, "added_atoms": "4 F bonded to 1 Si. Broken bonds of the surface's own: 5. New ones: 4."}, {"r²SCAN+rVV10_energy_above_this_one_eV_a_cell": 0.76, "added_atoms": "4 F bonded to 1 Si. Broken bonds of the surface's own: 2. New ones: 1."}]}, "structure": {"about": "Relaxed in r²SCAN+rVV10, in Cartesian Å, and without its 60 deepest atoms.", "cell": [[13.315, 0.0, 0.0], [-6.657, 11.531, 0.0], [0.0, 0.0, 29.0]], "added": ["F 1.09 1.92 13.55", "F 8.86 0.04 12.21", "F 8.86 3.81 12.21", "F 5.59 1.92 12.21"], "others": ["Si -2.21 7.71 12.00", "Si 4.45 7.67 12.00", "Si 1.09 1.92 11.95", "Si 2.23 11.52 10.60", "Si 8.89 3.85 10.60", "Si 5.54 1.92 10.60", "Si 2.07 3.65 10.56", "Si 2.07 0.19 10.56", "Si -0.90 1.92 10.56", "Si 5.46 5.92 10.56", "Si -1.20 9.46 10.56", "Si -4.23 7.73 10.56", "Si 2.43 7.65 10.56", "Si -1.18 5.97 10.55", "Si 5.48 9.41 10.55", "Si 1.11 5.76 9.97", "Si -5.55 9.62 9.97", "Si -2.15 3.89 9.91", "Si 4.50 11.49 9.91", "Si -2.29 11.51 9.91", "Si 4.37 3.87 9.91", "Si 1.12 9.54 9.91", "Si 7.78 5.84 9.91", "Si 7.77 1.92 9.80", "Si 4.45 7.66 9.38", "Si -2.21 7.71 9.38", "Si 1.09 1.92 9.31"]}, "run_times": ["r²SCAN+rVV10 relaxation of the starting surface in our DFT code, with other functionals' single points (87 atoms): 509 s on 16 vCPUs (AMD EPYC).", "r²SCAN+rVV10 relaxations of a gas in our DFT code, with other functionals' single points, 7 runs (1 to 3 atoms): 29 to 1,851 s each on 8 vCPUs (AMD EPYC).", "r²SCAN+rVV10 relaxations with the treatment undone, in our DFT code (87 atoms): 592 s on 16 vCPUs (AMD EPYC 9755).", "r²SCAN+rVV10 relaxations of the surfaces that products leave behind, in our DFT code, with other functionals' single points, 2 runs (86 to 88 atoms): 1,273 to 9,440 s each on 16 vCPUs (AMD EPYC, Intel Xeon 6975P-C).", "HSE06 single points in our DFT code, from r²SCAN+rVV10's states, 2 runs (87 to 91 atoms): 68 to 106 s each on one H100.", "basin hopping on the learned potentials PET-MAD-XS and PET-MAD-S (1.6), 4 runs (91 atoms): 759 to 1,002 s each on 16 vCPUs (AMD EPYC, Intel Xeon).", "r²SCAN+rVV10 relaxations of a coverage's candidates in our DFT code, with other functionals' single points, 3 runs (91 atoms): 1,609 to 3,815 s each on 16 vCPUs (AMD EPYC, AMD EPYC 9755).", "relaxations with a learned potential, and not DFT, 3 runs (91 atoms): 1 s each on one shared H100.", "a look for atoms to remove, on the learned potential PET-MAD-S (1.6): 66 s on 16 vCPUs (Intel Xeon)."]}